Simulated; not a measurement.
{"formula": "Ag2CdSiSeS3", "space_group": "Cm", "property": "electronic permittivity and Born charges", "method": {"name": "HSE06 perturbation theory, with the ions held, on the structure from r²SCAN", "program": "dft", "known_error": "In our tests of HSE06 on 19 crystals without moments, the electronic permittivity was typically 2% from the measured one, and at worst 35% too low."}, "notes": ["Those differ slightly, which adds to the error of any difference between the runs, and can by itself fail a check.", "The indices and the reflectance, at normal incidence, hold well below the gap and above the vibrations, and the polarisability is by Clausius and Mossotti's relation. A single permittivity is a mean over directions, and the single index and the reflectance follow from the mean electronic permittivity. The principal indices are listed lowest first, and the birefringence is their spread.", "Tensors have x along a and y in the plane of a and b, and a Born tensor is that of the atom at its site's listed position, with a row for each direction of the field. An element's sites are numbered in the structure's order.", "The structure's stability wasn't tested in HSE06.", "The remaining notes are on the crystal's structure and ground state.", "r²SCAN puts Cu's and Ag's filled d levels too high, so such a compound's gap is typically 0.6 to 1.1 eV too narrow, and can close."], "caution": "Some of these results are doubtful; see the notes after them.", "values": {"electronic_permittivity": 5.71, "refractive_index": 2.39, "principal_refractive_indices": [2.362, 2.389, 2.417], "birefringence": 0.055, "reflectance_below_the_gap": 0.168, "electronic_polarisability_Å3_per_formula_unit": 26.9, "electronic_permittivity_tensor": [[5.77, 0, 0.07], [0, 5.58, 0], [0.07, 0, 5.78]], "born_charges_e": [{"site": "Ag", "mean": 1.11, "tensor": [[1.03, 0.03, -0.01], [-0.04, 1.03, 0], [0.03, -0.04, 1.27]]}, {"site": "Cd", "mean": 2.34, "tensor": [[2.73, 0, -0.09], [0, 2.68, 0], [0.02, 0, 1.62]]}, {"site": "Si", "mean": 2.87, "tensor": [[2.93, 0, 0.09], [0, 2.88, 0], [-0.12, 0, 2.8]]}, {"site": "Se", "mean": -1.68, "tensor": [[-2.32, 0, -0.5], [0, -1.09, 0], [-0.42, 0, -1.62]]}, {"site": "S1", "mean": -1.9, "tensor": [[-2.76, 0, 0.58], [0, -1.24, 0], [0.45, 0, -1.71]]}, {"site": "S2", "mean": -1.93, "tensor": [[-1.32, -0.11, -0.04], [0, -2.64, -0.57], [0, -0.49, -1.82]]}]}, "structure": {"cell": {"a": 8.005, "b": 7.876, "c": 7.055, "beta": 124.02}, "sites": [["Ag", "4b", 0, 0.2284, 0], ["Cd", "2a", 0.4811, 0, 0.4862], ["Si", "2a", 0.9773, 0, 0.4823], ["Se", "2a", 0.321, 0, 0.7285], ["S", "2a", 0.8676, 0, 0.6972], ["S", "4b", 0.3756, 0.2827, 0.2621]], "relaxed_in": "r²SCAN", "starting_structure": "a calculated one from the Open Quantum Materials Database"}, "ground_state": {"method": "r²SCAN", "program": "dft", "energy_above_hull_meV_per_atom": 25, "magnetic_order": "none"}, "notes_on_the_results": {"notes": ["The field's k-mesh was a little too coarse. So HSE06's response is corrected by two thirds of the change that r²SCAN shows from that mesh to a converged one, since HSE06's electronic permittivity changed by about that share in our tests. Uncorrected, the mean electronic permittivity is 5.57.", "Where the gap without exact exchange is narrow or closed, as it is here, HSE06's electronic permittivity can be far off."]}, "run_times": {"this_property": ["HSE06 single point (8 atoms, 45 k-points): 20 s on 16 vCPUs (AMD EPYC).", "HSE06 DFPT permittivity and Born charges with their ground state (8 atoms, 45 k-points): 14 min on 16 vCPUs (AMD EPYC).", "r²SCAN DFPT permittivity and Born charges with their ground state (8 atoms, 45 k-points): 55 s on 16 vCPUs (AMD EPYC).", "r²SCAN DFPT permittivity and Born charges with their ground state (8 atoms, 128 k-points, further k-points of its own for the field's response): 66 s on 16 vCPUs (AMD EPYC).", "Together these used 4.2 vCPU-hours."]}}